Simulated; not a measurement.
{"formula": "CaLaSi4", "space_group": "I-4m2", "property": "orbital make-up of the electronic states", "method": {"name": "r²SCAN, with Löwdin's projections of the states", "program": "our DFT code", "known_error": "In our tests on 61 crystals, our DFT code and VASP agreed within 0.05 eV on a centre and 1 point on a share nine times in ten, but another choice of orbitals often changes a share by 10 to 60% of itself, and typically moves a centre by 0.1 eV, or by 0.3 for an early metal's d and 0.7 for a metal's p."}, "notes": ["Our DFT code projects the states on free atoms' orbitals, made orthogonal by Löwdin's method, and our own script averages over energy, so counts and shares are approximate.", "A shell's centre is the mean energy of the middle 80% of its filled states, over all its element's atoms, and its marks are the means around their 10% and 90% points. Its count includes its share of the bonds, so a formally empty shell has one too.", "Energies are from the Fermi level, and states are counted down to −12 eV, or −17 for La 5d and Si 3p. A shell may have gaps between its marks, so its centre is a mean and needn't be a level. Weight in a distant band can pull a mark far out, and the centre too.", "Densities of states are of both spins, and are converged to about 5%, except beside narrow peaks and in dips. Those at the Fermi level are averaged over about 0.1 eV, so beside a steep edge they take in its tail.", "The rest of the states lies in shells that aren't named, such as most elements' outer s, or in no orbital, as between the atoms. Most metals' empty p shells aren't projected on, so their neighbours' counts and shares take in part of that weight.", "The empty d shell of Ca is projected on for the shares, and not for the counts.", "The d shells of Ca and La are wide enough to take in part of the neighbours' states, so their weight in the filled states and at the Fermi level can be too high.", "The f shell of La is empty in the free atom, so its count is mixed in from other states, and its weight in the filled states and at the Fermi level depends much on the projection."], "values": {"filled_shells": {"La 5d": {"electrons_per_atom": 2.4, "centre_eV": -2.84, "lower_mark_eV": -8.5, "upper_mark_eV": -0.8}, "La 4f": {"electrons_per_atom": 0.2, "centre_eV": -1.65, "lower_mark_eV": -5.8, "upper_mark_eV": -0.2}, "Si 3p": {"electrons_per_atom": 3.0, "centre_eV": -3.8, "lower_mark_eV": -8.2, "upper_mark_eV": -1.3}}, "states_at_the_fermi_level_per_eV_per_atom": 0.31, "mean_states_per_eV_per_atom_in_ranges_from_the_fermi_level": {"−1.5 to 0 eV": 0.32, "−0.3 to 0 eV": 0.27, "0 to 0.3 eV": 0.32, "0 to 1.5 eV": 0.51}, "shares_at_the_fermi_level_percent": {"Si 3p": 40, "La 5d": 21, "Ca 3d": 11, "La 4f": 7, "the rest": 22}, "states_at_the_fermi_level_per_eV_per_atom_of_its_element": {"Ca 3d": 0.19, "La 5d": 0.39, "La 4f": 0.13, "Si 3p": 0.18}}, "structure": {"cell": {"a": 4.37, "c": 13.42}, "sites": [["Ca", "2a", 0, 0, 0], ["La", "2c", 0, 0.5, 0.25], ["Si", "4e", 0, 0, 0.4142], ["Si", "4f", 0, 0.5, 0.6641]], "relaxed_in": "r²SCAN", "starting_structure": "a calculated one from the Materials Project"}, "ground_state": {"method": "r²SCAN", "program": "our DFT code", "energy_above_hull_meV_per_atom": 0, "magnetic_order": "none"}, "notes_on_the_results": {"notes": ["Within 1.5 eV of the Fermi level the density of states, per eV and atom and averaged over about 0.1 eV, is highest (0.92) at the upper end of that range. Within 1.5 eV of the Fermi level it is lowest (0.23) at −0.30 eV."]}, "run_times": {"this_property": ["Our DFT code, r²SCAN single point with density of states, 2 runs (6 atoms, 9×9×9 k-mesh, 16×16×16 k-mesh for the density of states): 17 to 19 s each on 16 vCPUs (AMD EPYC).", "Of these, the runs added for the analysis of the shells (methods run: r²SCAN) used 5.1 vCPU-minutes.", "Of these, the runs added for the analysis of the Fermi level (methods run: r²SCAN) used 4.5 vCPU-minutes.", "A calculation may also rest on runs that weren't added for it."]}}